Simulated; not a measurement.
{"title": "A matched pair for the selective deposition of HfO₂: Hf(OiPr)₄, with no inhibitor, on TiSi₂(001) and on SiO₂", "precursor": "Hf(OiPr)₄ [tetraisopropoxohafnium]", "series": ["Selective deposition: Hf(OiPr)₄ [tetraisopropoxohafnium], with no inhibitor, on two surfaces. The first is each member in turn, and the second is amorphous SiO₂ with 4.1 OH per nm²", "Selective deposition: each precursor, with no inhibitor, on two surfaces. The first is bare C54-TiSi₂(001), and the second is amorphous SiO₂ with 4.1 OH per nm²"], "method": "Plane-wave PAW DFT, on periodic slabs. Learned potentials quenched any glass and proposed the poses and paths, and r²SCAN+rVV10 refined the lowest, so it gives the structures, bond lengths and charges. The other functionals' energies are single points on those structures, with hybrids only where the slab has a gap. A lower pose or path may exist, and only a few sorts of first reaction were searched.", "known_errors": "Such calculations failed our test of whether they predict a measured selectivity. A kinetic rule, which we fixed beforehand, turned their energies into a call of growth on one surface, on the other, or with no selectivity. It was right for 22 of 50 published cases (44%), where always saying “no selectivity” is right for 25. Of the 25 selective cases it got 6 and had 3 backwards, and it called 9 of the other 25 selective. Where all the functionals agreed it was right for 19 of 38. On 24 further cases it got 11, as does that same guess. This tests the slabs, the energies and that rule together, and says nothing of any one energy's accuracy. The simpler comparisons of rates that are given here weren't tested themselves, and neither they nor the methods' agreement should be read as a forecast of whether or where a film grows. Each surface is one small, ideal patch, which is taken to stay as it is. A rate is that of the most reactive site that was found, however scarce, so a face with few such sites can seem as reactive as one with many. Steps, grain boundaries, dirt, later reactions, the precursor's decomposition in the gas and the growth of nuclei are left out, so a ratio of first steps' rates isn't a film's selectivity. This method's transition states missed our check against measurements: r²SCAN+rVV10 put 18 of 19, mostly of small molecules on silicon and metals, lower against the gas than experiments do, and was off by 0.38 eV on average (76% of their mean size, or 3.7 decades in a rate at 250 °C), and rev-vdW-DF2 by 0.30 eV (59%). A second check judged r²SCAN+rVV10's mean errors by pass marks that we fixed beforehand. Its measurements are mostly of small molecules, and its desorptions mostly of weakly bound ones, near 200 K. The 55 free-energy barriers to desorption from metals were 22% off, mostly too high, which passes, but is no better than guessing one value for all (rev-vdW-DF2 was 30% off, mostly too low, and misses). Without Au and Ag r²SCAN+rVV10's error is 32%, which would miss. The 31 on bare oxides and graphite were 18% off, which passes (rev-vdW-DF2 was 29% off, and misses). The 20 prefactors of desorption were 1.5 decades off, mostly too high, which only just passes, but is no better than guessing one value for all. The 16 free-energy barriers to a first reaction on metals were 26% off, mostly too low, which misses (rev-vdW-DF2 was 26% off, mostly too low, and misses). The 14 free-energy barriers to a layer's decomposition on metals were 51% off, mostly too high, which misses, and is no better than guessing one value for all (rev-vdW-DF2 was 50% off, and misses). The worst was four times too high, in a perfect layer that left its fragments no free site, and 3 more layers gave no value. The 10 chances that a precursor reacts at a collision were 4.2 decades off, too high in 8, which misses, and is no better than guessing one value for all (rev-vdW-DF2 was 4.0 decades off, too high in 8, and misses). About half of those references are our estimates from the dose that saturates a face, whereas the calculation is for its best site. The 12 chances that H₂ or CH₄ reacts at a collision with a metal were 1.6 decades off, too high in 12, which passes (rev-vdW-DF2 was 1.0 decades off, too high in 10, and passes). The 43 full layers' densities were 27% off, which misses. On metals the outcome was right for 42 of 43 molecules that react on heating, and 18 of 27 that leave whole, which misses. Another 5 of its slowest cases hadn't ended. No rate was checked for a precursor of Mo, Ru or Hf, on a native oxide, or for any precursor on a layer. The TiSi₂(001) slab isn't in its lowest form. The values here count from the slab as it was prepared, unless they say otherwise. We didn't test whether a state has taken a lower form. The SiO₂ slab isn't in its lowest form. The values here count from the slab as it was prepared, unless they say otherwise.", "definitions": "Energies are electronic ones, in eV, with no zero-point term. A binding energy, a top and a reaction energy count from the surface and the molecule apart, and are negative where they lie lower. A reaction's top is its highest saddle, or what stands in for one, and its products may lie higher still. Its barrier is that top above the whole molecule's bound state, as it's given. No barrier was searched between that state and the gas or a path's start, so the desorption barrier is taken as the binding's size. A reaction's values are those of the site where its path was followed, and its product may lie lower at another. A table of the fastest reaction's rates takes each method's own fastest at each temperature. A star marks what is bound to the surface, and ·H a molecule or ligand that has taken up a hydrogen.", "rates": {"about": "Rates are by transition-state theory, from each named method's energies on r²SCAN+rVV10's structures, with a value for each temperature. The spread is the range of the methods' logarithms. rev-vdW-DF2 and optB88-vdW are close kin, so their agreement shows little. Gases are ideal, with their translation, rigid rotation, symmetry number and spin. Calculated vibrations are r²SCAN+rVV10's harmonic ones, of the whole molecule and of the surface's light atoms that it engages. A small imaginary one counts as real, and any under 50 cm⁻¹ is raised to that. Estimated vibrations come from a rule of ours, which turns a gas's rigid motions into soft vibrations and is fitted to calculated ones, so their prefactors are only typical ones. On 919 calculated states, most of them outside that fit, it misses the free energy's thermal part by 12% on average (about 13-fold in a rate at 280 °C), and by far more with bulky ligands, so it's shifted to match a like calculated state where there is one. Every site is taken to cover 0.2 nm², to match the calculated one, to ignore its neighbours and to trap each molecule that strikes it while it's empty. Desorption follows from that by detailed balance. “At once” marks a constant over kT/h, about 10¹³ s⁻¹, where this theory fails and no spread is given. A reaction's rate is how fast an unreacted site is converted for good, if that were its only reaction. A product can fall back until its by-product leaves, or until a further step uses it up, which is assumed to take a second. Only the time that a site spends unreacted is counted, so a rate can exceed that step's. An H atom that splits off an arriving molecule on a metal is assumed not to return. The rate includes the wait for a molecule, so it can't exceed the collisions, and methods that all reach that limit may still differ on the barrier. Tunnelling, other conformers and a weakly bound molecule's free gliding are left out, so the spread isn't the whole error. These are single steps on an ideal face, and not rates of growth.", "celsius": [150, 250, 350], "pressures_Pa": {"precursor": 10}}, "surfaces": {"TiSi₂(001)": {"is": "bare C54-TiSi₂(001)", "note": "This four-layer slab takes a slight (2×1) distortion, which is calculated and not a measured one.", "work_function_eV": {"r²SCAN+rVV10": 3.84}}, "SiO₂": {"is": "amorphous SiO₂ with 4.1 OH per nm²", "note": "This is one patch of 1.5 nm² of one glass, whose sites differ from each other and from other patches'. It has strained small rings, and hollows about 5 Å deep.", "slab's_band_edges_from_the_vacuum_eV": {"r²SCAN+rVV10": {"highest_filled": -8.15, "lowest_empty": -1.93}, "HSE06-D3(BJ)": {"highest_filled": -9.09, "lowest_empty": -1.75}}}}, "precursor_on_the_clean_surfaces": {"TiSi₂(001)": {"cell": "1.57 nm², 96 atoms before the gas, 3×3 k-points and 540 eV", "doubts": ["Some of these results are doubtful; see the notes after them."], "whole_molecule": {"held_by": "2 bonds between its O and the face's Ti and 2 bonds between its Hf and the face's Si", "shortest_distances_Å": {"its O to the face's Ti": 2.0, "its Hf to the face's Si": 2.81}, "its_most_stretched_bond": "Hf–O, by 13%", "bader_charge_of_the_bound_molecule_e": -0.37, "binding_energy_eV": {"r²SCAN+rVV10": -4.17, "rev-vdW-DF2": -3.83, "optB88-vdW": -4.07, "spread": "0.34 eV (8%)"}, "vibrations": "calculated", "desorption": {"log10_prefactor_per_second_at_250_C": 23.2, "log10_rate_constant_per_second": {"r²SCAN+rVV10": [-25.9, -16.5, -10.1], "rev-vdW-DF2": [-21.8, -13.2, -7.3], "optB88-vdW": [-24.7, -15.5, -9.3], "spread": [4.1, 3.3, 2.8]}}}, "fastest_reaction_by_r²SCAN+rVV10_at_250_C": {"equation": "Hf(OiPr)₄ → C₁₂H₂₇HfO₄* + H*, by C–H scission", "doubts": ["Some of these results are doubtful; see the notes after them."], "sort": "scission of one of its C–H bonds", "lengths_at_its_top_Å": {"C–H, parting": 1.66}, "bader_charge_of_the_gas's_atoms_at_its_end_e": -1.47, "reaction_energy_eV": {"r²SCAN+rVV10": -3.29, "rev-vdW-DF2": -2.96, "optB88-vdW": -3.2, "spread": "0.33 eV (10%)"}, "vibrations": "calculated and estimated", "log10_prefactor_per_second_at_250_C": 12.1, "notes_on_the_results": {"doubts": ["By r²SCAN+rVV10 at 250 °C its H could return within a second, so its rate holds only if that H is carried off."]}}, "other_reactions": [{"equation": "Hf(OiPr)₄ → Hf(OiPr)₃* + OiPr*, with further changes of bonds", "doubts": ["Some of these results are doubtful; see the notes after them."], "r²SCAN+rVV10": {"reaction_energy_eV": -3.87}, "notes_on_the_results": {"doubts": ["At 250 °C its product mostly falls back.", "One of its bonds parts where no saddle was located, so its saddle is that of another stage.", "Bonds other than its own changed too, and the energies include that.", "A path with a saddle 0.13 eV lower was passed over, for its poorer product or its other stages."]}}], "notes_on_the_results": {"doubts": ["The face has rearranged under the bound molecule, in that 3 of its Si–Si bonds parted. The binding includes that, and no barrier to it was searched for."]}}, "SiO₂": {"cell": "1.45 nm², 101 atoms before the gas, 1×1 k-points and 540 eV", "whole_molecule": {"held_by": "1 bond between its Hf and the face's O and 2 hydrogen bonds between its O and the face's H", "shortest_distances_Å": {"its Hf to the face's O": 2.4, "its O to the face's H": 1.46}, "its_most_stretched_bond": "Hf–O, by 5%", "bader_charge_of_the_bound_molecule_e": 0.12, "binding_energy_eV": {"r²SCAN+rVV10": -1.68, "rev-vdW-DF2": -1.48, "optB88-vdW": -1.9, "HSE06-D3(BJ)": -1.7, "ωB97M-V": -1.64, "spread": "0.42 eV (25%)"}, "vibrations": "calculated", "desorption": {"log10_prefactor_per_second_at_250_C": 21.3, "log10_rate_constant_per_second": {"r²SCAN+rVV10": [1.7, 5.5, 8.0], "rev-vdW-DF2": [4.1, 7.4, 9.6], "optB88-vdW": [-0.9, 3.3, 6.2], "HSE06-D3(BJ)": [1.5, 5.3, 7.8], "ωB97M-V": [2.2, 5.8, 8.3], "spread": [5.0, 4.1, 3.4]}}}, "fastest_reaction_by_r²SCAN+rVV10_at_250_C": {"equation": "O–H* + Hf(OiPr)₄ → O–Hf(OiPr)₃* + iPrOH", "doubts": ["Some of these results are doubtful; see the notes after them."], "sort": "exchange of its OiPr with the face's O–H", "lengths_at_its_top_Å": {"O–H, parting": 1.12, "H–O, forming": 1.31, "Hf–O, forming": 2.34}, "reaction_energy_with_the_by_product_in_the_gas_eV": {"r²SCAN+rVV10": -1.2, "rev-vdW-DF2": -1.12, "optB88-vdW": -1.41, "HSE06-D3(BJ)": -1.34, "ωB97M-V": -1.22, "spread": "0.29 eV (24%)"}, "desorption_barrier_of_the_by_product_eV": {"r²SCAN+rVV10": 0.94, "rev-vdW-DF2": 0.81, "optB88-vdW": 1.0, "HSE06-D3(BJ)": 0.83, "ωB97M-V": 0.94, "spread": "0.19 eV (20%)"}, "vibrations": "calculated", "log10_prefactor_per_second_at_250_C": 12.2, "notes_on_the_results": {"doubts": ["Another proposed path, which might be lower, came to nothing in DFT."]}}}}, "comparison": {"about": "These are calculated steps on ideal slabs, and no forecast of whether or where a film grows, even where the methods agree. A rule that we built on such steps called 22 of 50 published cases of selective deposition rightly (44%), where always saying “no selectivity” gets 25. What follows comes from the same states as the rates above. The precursor's uptake is how often an empty site gains it for at least a second. Where the bound molecule stays that long, every collision is assumed to count, less any that a calculated saddle before that state turns back. Otherwise it's the collisions times the chance of its likeliest reaction that leaves its central atom there. It has a range where a product can fall back or carry that atom off, or where the whole molecule, if it ignored its neighbours, would fill most sites but leaves within a second, as the further step that uses that state up takes a second or no time. Where r²SCAN+rVV10 has a by-product leave within that second, its calculated exit is the further step, and gives no range.", "log10_of_the_precursor's_uptake_on_TiSi₂(001)_over_that_on_SiO₂": {"r²SCAN+rVV10": [0.0, 0.0, 0.0], "rev-vdW-DF2": [0.0, 0.0, 0.2], "optB88-vdW": [0.0, 0.0, 0.0], "spread": [0.0, 0.0, 0.2]}, "at_250_C": "By r²SCAN+rVV10, on TiSi₂(001) the precursor binds by 4.2 eV and stays, and is assumed to be taken up at every collision, which is an upper limit, as any barrier on its way in is left out. On TiSi₂(001) the face has to rearrange to reach its bound state. On SiO₂ the precursor is taken up by reacting (O–H* + Hf(OiPr)₄ → O–Hf(OiPr)₃* + iPrOH), at about 10^4 s⁻¹. Its calculated uptake is within tenfold on the two by all 3 methods. It's over 1 s⁻¹ on both by all 3 methods."}, "run_times": {"about": "Measured hours of all the calculations that this pair draws on, most of which other records share. A card is a GPU.", "programs": ["dft", "dft", "PET-MAD-S 1.6.0", "simple-dftd3 1.7"], "r²SCAN+rVV10": {"core_hours": 1479.98}, "rev-vdW-DF2": {"core_hours": 48.38}, "optB88-vdW": {"core_hours": 31.23}, "HSE06-D3(BJ)": {"core_hours": 0.1, "card_hours": 0.03}, "ωB97M-V": {"core_hours": 0.24, "card_hours": 0.08}, "searches, and other runs": {"core_hours": 174.47, "card_hours": 0.05}}}